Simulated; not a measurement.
{"material": "amorphous SiO₂/largely crystalline HfO₂ with an oxide layer of 75% Te and 25% Sr", "family": "dipole layers between amorphous silica and largely crystalline hafnia", "design": {"dopant": "Sr", "codopant": "Te", "share": 75}, "added_cations_1e14_per_cm2": {"Sr": 1.81, "Te": 5.44}, "method": "Learned potentials made this structure. NEP89 quenched the two films, and PET-MAD relaxed them, and then, with every mass set to 25 u, melted the middle of the stack at 5000 K, held it at 3200 K for 4.5 ps, cooled it to 1400 K in 9 ps and then to 100 K, and relaxed it. r²SCAN at 500 eV (PAW, Γ point, dipole correction) then relaxed it for up to 12 steps, towards 0.12 eV/Å. Atoms tagged 0 stayed where the potentials put them, and those tagged 2 moved as one body. The undoped stacks' and crystalline oxides' values were calculated beforehand in the DFT code, with the same PAW files. A threshold shift is the vacuum step of a blank, which is the same stack with a layer of HfO₂, less this stack's.", "check_against_measurements": "This method missed its check: for six elements, differences between mean shifts were 0.32 V off, where 0.25 was allowed and predicting no change gives 0.44. That supports a large change's direction, and not its size. The other quantities are unchecked. Measured with Sr alone, in other stacks: the most negative of five caps of unknown dose (Kirsch et al., Applied Physics Letters, 2008), whose shifts were 0.25 to 0.6 V in size (Sivasubramani et al., VLSI Symposium 2007). No measured shift was compared for Te.", "limits": "There is no silicon channel, gate metal or fixed charge, and the layer was put at the interface by hand. The potentials have no explicit long-range electrostatics. PET-MAD's energies favour large dipoles more than r²SCAN's do, so it probably exaggerates differences between layers. The slab's free faces can set its gap. The melt's height is fixed by an assumed volume for each oxide, which the added thickness mostly repeats.", "note": "This is one small glass. Its step scatters from glass to glass by 0.6 to 1.2 V, depending on the layer, so only the mean of many is a prediction. A state's shares are as the DFT code divides it among the atoms, and another division would give other shares.", "zero_of_the_shifts": "The blank only adds HfO₂ to HfO₂, which should shift nothing, yet its vacuum step lies 0.26 ± 0.05 V from that of the stack with no layer, for an unknown cause. So the zero of these shifts is unsure by about that much, and those from the blank were mostly more negative than the measured ones.", "threshold_shift_of_all_cells_V": {"mean": -0.873, "standard_error": 0.079, "cells": 127, "mean_from_the_stack_with_no_layer": -0.61}, "r2SCAN": {"vacuum_step_hafnia_less_silica_eV": -1.387, "slab_gap_eV": 3.628, "highest_filled_state_shares": {"Si": 0.0, "O": 0.74, "Hf": 0.03, "Te": 0.23, "Sr": 0.0}, "lowest_empty_state_shares": {"Si": 0.01, "O": 0.47, "Hf": 0.06, "Te": 0.45, "Sr": 0.01}, "threshold_shift_V": -0.706, "largest_force_left_eV_per_angstrom": 0.046, "dopants": {"Sr": {"effective_coordination_number": 5.4, "oxygen_bond_angstrom": 2.563, "share_of_its_oxygens_on_Si": 0.36, "share_of_its_oxygens_on_Hf": 0.36}, "Te": {"effective_coordination_number": 3.43, "oxygen_bond_angstrom": 1.937, "share_of_its_oxygens_on_Si": 0.15, "share_of_its_oxygens_on_Hf": 0.6}}, "Si_O_Si_bridges": 47, "oxygens_on_one_Si": 3, "O_O_bonds": 0}, "structure_from_the_learned_potentials": {"cell_angstrom": [10.5, 10.5, 30.0], "elements": "Si O Si Si Si O O O O Si O O Si O O O O O Si O O Si O O Si Si O Si O Si O O O O Si O O Si O Si O O O Si Si O Si Si Si O Si O O O Si O O O O O O O O Si O O O O O Si O O O Hf Hf Hf Hf Hf Hf O Hf O Hf O O O O O Hf Hf O O O O Hf O O O Hf O O O O O Hf O O O O Hf Hf Hf Hf O O O O O O O O Hf O Hf O O O Hf O O O O Hf O O O O Hf O Hf O O Hf O Te O O O Te O Sr O O O Te O Te O O O Sr O O O Te Te", "tags": "1111011000111011111000110010011000100100011110010011110001100100001101111212212111112121222112222111121212112122121122111121122111221122222212221111111111111111111111", "positions_angstrom": [[9.615, 8.797, 12.09], [9.076, 10.279, 12.365], [6.083, 9.377, 11.017], [2.309, 7.269, 9.576], [8.864, 7.868, 6.466], [9.947, 2.11, 12.016], [1.53, 6.06, 10.364], [5.533, 2.681, 6.803], [7.373, 4.471, 6.163], [2.384, 2.802, 9.018], [4.705, 10.232, 15.001], [9.248, 4.026, 10.416], [4.824, 4.873, 11.943], [10.433, 10.126, 8.694], [4.695, 9.962, 10.411], [8.962, 1.327, 9.9], [9.13, 8.161, 10.621], [3.125, 1.571, 9.77], [7.989, 7.563, 9.578], [9.747, 3.645, 5.514], [7.304, 3.575, 8.607], [9.928, 2.061, 5.894], [3.204, 4.795, 12.078], [0.708, 9.058, 12.174], [4.35, 5.27, 8.923], [6.373, 3.944, 7.313], [2.687, 8.323, 10.732], [0.784, 9.171, 7.682], [3.167, 4.187, 8.804], [1.798, 5.537, 11.89], [9.243, 7.789, 13.313], [6.188, 0.344, 5.784], [8.029, 0.079, 7.629], [1.421, 7.861, 8.367], [0.006, 3.312, 11.104], [2.064, 2.247, 7.555], [4.922, 0.519, 8.137], [5.86, 2.062, 11.957], [10.311, 8.581, 6.544], [8.949, 4.845, 6.296], [3.718, 6.763, 9.002], [1.878, 6.879, 12.856], [7.205, 10.48, 10.869], [8.484, 4.575, 9.144], [4.58, 0.885, 9.665], [1.906, 10.106, 6.998], [2.13, 1.106, 6.422], [8.493, 1.0, 11.449], [5.07, 1.144, 6.637], [5.334, 5.141, 7.654], [4.634, 10.013, 13.396], [5.728, 9.033, 12.608], [5.534, 1.99, 10.363], [7.885, 5.962, 9.707], [7.746, 10.481, 6.024], [3.649, 1.097, 5.838], [9.071, 6.394, 5.79], [5.127, 5.054, 10.348], [5.452, 5.983, 12.933], [9.815, 1.931, 7.523], [0.899, 1.515, 5.423], [4.931, 0.972, 12.741], [9.45, 4.824, 7.852], [9.256, 0.728, 8.462], [8.181, 7.773, 7.95], [7.981, 8.925, 5.584], [5.395, 3.49, 12.508], [7.463, 2.053, 12.191], [8.751, 1.072, 5.307], [2.161, 8.414, 12.249], [6.556, 8.08, 10.158], [1.1, 3.059, 9.957], [1.806, 0.986, 21.037], [7.043, 9.136, 24.264], [5.299, 7.542, 19.339], [8.793, 6.552, 23.165], [5.291, 1.3, 23.163], [3.516, 5.022, 20.587], [5.291, 6.549, 23.166], [0.052, 3.464, 19.072], [7.005, 4.78, 20.493], [9.674, 9.848, 15.814], [8.779, 2.232, 19.31], [7.026, 6.128, 19.017], [1.79, 10.431, 24.634], [8.816, 1.023, 20.98], [0.046, 5.143, 22.686], [1.641, 8.954, 20.347], [0.042, 9.139, 24.265], [1.791, 6.55, 23.17], [0.038, 10.392, 22.681], [7.12, 3.36, 18.903], [0.922, 3.953, 15.76], [3.54, 10.388, 22.679], [0.042, 3.886, 24.267], [7.043, 2.413, 22.875], [1.789, 2.737, 24.69], [7.114, 0.858, 19.058], [8.71, 7.558, 19.284], [2.172, 0.834, 16.683], [8.779, 3.765, 20.743], [8.793, 7.988, 24.692], [0.166, 0.956, 19.105], [5.291, 10.429, 24.636], [7.02, 10.05, 20.621], [0.043, 7.669, 22.875], [1.868, 3.73, 20.785], [0.046, 6.491, 19.1], [8.79, 10.429, 24.64], [3.486, 10.036, 20.548], [8.793, 1.301, 23.164], [3.542, 9.136, 24.263], [10.451, 10.037, 20.604], [1.792, 7.99, 24.693], [5.069, 3.716, 20.305], [8.493, 7.219, 17.088], [7.044, 10.386, 22.679], [3.541, 7.662, 22.878], [5.302, 6.215, 21.022], [8.781, 8.906, 20.938], [5.244, 8.974, 20.878], [5.479, 2.042, 19.15], [0.041, 2.42, 22.872], [0.405, 10.341, 17.326], [1.455, 8.696, 17.239], [7.043, 7.663, 22.876], [8.789, 5.178, 24.637], [1.946, 7.464, 18.794], [5.377, 1.04, 20.995], [9.869, 9.187, 18.708], [5.292, 2.737, 24.689], [3.538, 5.136, 22.683], [0.01, 5.044, 20.549], [6.833, 7.441, 14.857], [7.039, 5.137, 22.681], [3.541, 2.414, 22.876], [5.29, 5.178, 24.639], [3.54, 3.885, 24.267], [8.793, 2.737, 24.692], [1.789, 1.302, 23.161], [1.797, 6.242, 20.993], [5.292, 7.988, 24.69], [7.042, 3.884, 24.265], [1.792, 5.18, 24.646], [3.965, 0.108, 16.868], [9.118, 1.452, 17.258], [3.659, 8.712, 18.945], [8.263, 5.262, 14.144], [2.523, 4.596, 16.438], [3.165, 9.316, 13.127], [10.444, 7.364, 15.519], [5.51, 7.453, 17.212], [7.957, 1.442, 14.763], [1.835, 6.269, 16.943], [6.872, 6.383, 16.54], [2.784, 3.902, 18.223], [1.703, 2.39, 19.375], [3.618, 6.258, 19.041], [8.761, 6.25, 20.975], [7.003, 8.688, 19.1], [9.548, 3.193, 14.23], [3.74, 0.837, 19.041], [5.06, 1.656, 17.079], [0.629, 4.431, 12.203], [7.987, 0.318, 16.175], [7.384, 6.612, 13.192]]}, "structure_after_r2SCAN": {"cell_angstrom": [10.5, 10.5, 30.0], "elements": "Si O Si Si Si O O O O Si O O Si O O O O O Si O O Si O O Si Si O Si O Si O O O O Si O O Si O Si O O O Si Si O Si Si Si O Si O O O Si O O O O O O O O Si O O O O O Si O O O Hf Hf Hf Hf Hf Hf O Hf O Hf O O O O O Hf Hf O O O O Hf O O O Hf O O O O O Hf O O O O Hf Hf Hf Hf O O O O O O O O Hf O Hf O O O Hf O O O O Hf O O O O Hf O Hf O O Hf O Te O O O Te O Sr O O O Te O Te O O O Sr O O O Te Te", "tags": "1111011000111011111000110010011000100100011110010011110001100100001101111212212111112121222112222111121212112122121122111121122111221122222212221111111111111111111111", "positions_angstrom": [[9.572, 8.778, 12.003], [9.022, 10.245, 12.338], [6.032, 9.329, 10.947], [2.298, 7.247, 9.56], [8.864, 7.868, 6.466], [9.904, 2.069, 11.987], [1.492, 6.043, 10.321], [5.533, 2.681, 6.803], [7.373, 4.471, 6.163], [2.384, 2.802, 9.018], [4.757, 9.962, 14.903], [9.238, 4.005, 10.415], [4.784, 4.813, 11.924], [10.433, 10.126, 8.694], [4.642, 9.934, 10.372], [8.896, 1.313, 9.885], [9.099, 8.196, 10.525], [3.115, 1.571, 9.774], [7.958, 7.546, 9.541], [9.747, 3.645, 5.514], [7.304, 3.575, 8.607], [9.928, 2.061, 5.894], [3.17, 4.841, 12.059], [0.655, 9.072, 12.092], [4.35, 5.27, 8.923], [6.373, 3.944, 7.313], [2.671, 8.272, 10.736], [0.784, 9.171, 7.682], [3.167, 4.187, 8.804], [1.742, 5.53, 11.849], [9.195, 7.672, 13.129], [6.188, 0.344, 5.784], [8.029, 0.079, 7.629], [1.421, 7.861, 8.367], [-0.01, 3.286, 11.11], [2.064, 2.247, 7.555], [4.922, 0.519, 8.137], [5.804, 1.993, 11.96], [10.311, 8.581, 6.544], [8.949, 4.845, 6.296], [3.718, 6.763, 9.002], [1.752, 6.866, 12.831], [7.145, 10.447, 10.861], [8.488, 4.565, 9.141], [4.557, 0.87, 9.654], [1.906, 10.106, 6.998], [2.13, 1.106, 6.422], [8.437, 0.962, 11.42], [5.07, 1.144, 6.637], [5.334, 5.141, 7.654], [4.606, 9.887, 13.311], [5.668, 8.909, 12.506], [5.528, 1.949, 10.359], [7.881, 5.95, 9.704], [7.746, 10.481, 6.024], [3.649, 1.097, 5.838], [9.071, 6.394, 5.79], [5.124, 5.015, 10.344], [5.483, 5.868, 12.921], [9.815, 1.931, 7.523], [0.899, 1.515, 5.423], [4.903, 0.875, 12.724], [9.45, 4.824, 7.852], [9.256, 0.728, 8.462], [8.181, 7.773, 7.95], [7.981, 8.925, 5.584], [5.263, 3.396, 12.503], [7.419, 2.022, 12.197], [8.751, 1.072, 5.307], [2.084, 8.395, 12.221], [6.512, 8.052, 10.077], [1.092, 3.038, 9.961], [1.694, 0.349, 20.758], [6.936, 8.487, 23.983], [5.196, 6.95, 19.047], [8.686, 5.903, 22.884], [5.184, 0.652, 22.882], [3.392, 4.437, 20.293], [5.184, 5.901, 22.885], [-0.06, 2.857, 18.811], [6.894, 4.195, 20.206], [9.511, 9.34, 15.533], [8.665, 1.639, 19.056], [6.912, 5.542, 18.733], [1.683, 9.782, 24.352], [8.704, 0.399, 20.702], [-0.061, 4.495, 22.405], [1.516, 8.325, 20.048], [-0.065, 8.49, 23.984], [1.684, 5.902, 22.888], [-0.068, 9.744, 22.4], [7.014, 2.772, 18.65], [0.61, 3.46, 15.624], [3.433, 9.739, 22.398], [-0.065, 3.238, 23.986], [6.936, 1.765, 22.594], [1.682, 2.088, 24.409], [7.006, 0.261, 18.771], [8.609, 6.954, 19.004], [2.038, 0.312, 16.447], [8.67, 3.157, 20.479], [8.686, 7.339, 24.411], [0.073, 0.378, 18.838], [5.184, 9.78, 24.354], [6.92, 9.441, 20.338], [-0.064, 7.02, 22.594], [1.747, 3.094, 20.535], [-0.044, 5.901, 18.826], [8.683, 9.781, 24.358], [3.357, 9.391, 20.28], [8.686, 0.652, 22.883], [3.435, 8.488, 23.982], [10.345, 9.426, 20.318], [1.685, 7.342, 24.412], [4.935, 3.128, 20.021], [8.427, 6.632, 16.843], [6.937, 9.738, 22.398], [3.434, 7.014, 22.596], [5.184, 5.606, 20.736], [8.686, 8.283, 20.662], [5.136, 8.36, 20.588], [5.38, 1.464, 18.923], [-0.066, 1.772, 22.591], [0.258, 9.791, 17.044], [1.312, 8.148, 16.937], [6.936, 7.014, 22.595], [8.682, 4.53, 24.355], [1.848, 6.881, 18.449], [5.296, 0.432, 20.736], [9.738, 8.624, 18.422], [5.185, 2.088, 24.408], [3.431, 4.487, 22.402], [-0.1, 4.442, 20.271], [6.922, 7.248, 14.685], [6.932, 4.488, 22.4], [3.434, 1.765, 22.594], [5.183, 4.529, 24.358], [3.433, 3.236, 23.985], [8.686, 2.089, 24.411], [1.682, 0.654, 22.88], [1.688, 5.609, 20.724], [5.185, 7.339, 24.408], [6.935, 3.236, 23.983], [1.685, 4.531, 24.365], [3.829, -0.366, 16.686], [8.985, 0.895, 17.001], [3.542, 8.113, 18.655], [8.302, 5.115, 13.944], [2.287, 3.982, 16.179], [3.092, 9.292, 13.086], [10.346, 6.821, 15.209], [5.419, 6.957, 16.924], [7.661, 0.938, 14.634], [1.762, 5.73, 16.594], [6.787, 5.968, 16.178], [2.516, 3.419, 17.991], [1.586, 1.81, 19.104], [3.516, 5.668, 18.74], [8.65, 5.627, 20.686], [6.907, 8.093, 18.827], [9.176, 2.795, 14.212], [3.662, 0.203, 18.812], [4.842, 1.23, 16.909], [0.61, 4.413, 12.184], [7.824, -0.252, 15.971], [7.418, 6.465, 12.99]]}, "run_times": ["melt and quench of 2 cells with the learned potential PET-MAD, 64 runs (166 atoms): 2,461 to 4,590 s each on 4 vCPUs (AMD EPYC, Intel Xeon).", "r²SCAN relaxation, 128 runs (166 atoms): 135 to 1,340 s each on 16 vCPUs (AMD EPYC, Intel Xeon).", "HSE06 single point, 3 runs (166 atoms): 553 to 999 s each on 16 vCPUs (AMD EPYC, Intel Xeon)."]}